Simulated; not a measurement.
{"reaction": "PtMe2(tmeda) → PtMe2 + tmeda", "what": "Loss of tmeda from dimethyl(tetramethylethylenediamine)platinum as a neutral molecule, in the gas", "ligands": {"Me": "methyl", "tmeda": "tetramethylethylenediamine"}, "about": "Each species is calculated as one uncharged molecule in vacuum, in its lowest form found, whatever its form in a real solid, liquid or vapour. Molecules are chosen to fill series, and some have never been made.", "series": ["Loss of tmeda from MMe2(tmeda) as a neutral molecule, in the gas"], "method": {"program": "The DFT code, in Gaussian basis sets, with all electrons and scalar relativity (X2C).", "structures": "Shapes, conformers and spins were searched with the learned potential OrbMol-v2. The lowest few of each spin were then relaxed in PBE0-D3(BJ), which also gave the harmonic vibrations. That used x2c-TZVPPall on C and H, and the energies' basis on other atoms.", "energies": "Single points on those structures, each with a search for lower electronic states, in x2c-TZVPPall (quadruple zeta from K on) with added diffuse functions, and with no counterpoise correction. Open shells are unrestricted, and so is a singlet where that lowers it. Each species has the spin that is lowest in ωB97M-V, which is the main method. ωB97M(2) is a double hybrid. Its second-order term can fail badly for a partly filled d shell, above all in the first row.", "CCSD(T)": "On restricted Hartree–Fock orbitals, in x2c-TZVPPall, plus MP2's change on going to x2c-QZVPPall with added diffuse functions. Hf to Hg instead have cc-pwCVTZ-PP and cc-pwCVQZ-PP, with core potentials. The valence is correlated, with any shells just under it, and the rest is frozen. It isn't extrapolated to a complete basis.", "thermal_terms": "An ideal gas at 1 bar, of rigid rotors with PBE0-D3(BJ)'s unscaled harmonic vibrations. The entropy of modes under about 100 cm⁻¹ is damped by Grimme's formula. Only one conformer counts, so entropies and free energies of floppy molecules are rough. All the methods share these terms, and the spin–orbit shift.", "charges_and_bond_orders": "Intrinsic charges and spin populations come from the DFT code's own form of intrinsic atomic orbitals, and bond orders are Wiberg–Mayer indices in similar orbitals.", "spin_orbit_coupling": "Its shift is that of self-consistent two-component PBE0, in a triple-zeta basis with spin–orbit core potentials on heavy atoms. A light degenerate radical has its first-order lowering instead, and a free F, Cl or Br atom has its hydride's shift plus that lowering (an atom's from the DFT code's built-in PBE atom)."}, "check_against_measurements": "This reaction counts as unchecked, as the check had too few cases like it. On 25 measured binding enthalpies of neutral ligands (mostly CO on transition metals, and amines and ethers on group 13), ωB97M-V is off by a mean of 13 kJ/mol (12%), and misses the marks that were set beforehand.", "check_of_the_search": "Of 139 random reactions that were searched again, with 2.5 times the effort and other random starts, 0 of 263 species and 2 of 32 saddles came out over 4 kJ/mol lower. The largest fall in a barrier was 41 kJ/mol (13%). The reaction enthalpies moved by a mean of 0.1 kJ/mol (0.04%). That leaves out 1 whose repeat hadn't ended.", "products_less_reactants": {"enthalpy_at_298_K_kJ_per_mol": {"ωB97M-V": 218.6, "PBE0-D3(BJ)": 204.2, "r²SCAN-D4": 202.2, "ωB97M(2)": 240.3, "CCSD(T)": 226.6}, "agreement": "The 5 values agree on its sign. They span 38 kJ/mol, or 17% of ωB97M-V's.", "its_parts_kJ_per_mol": {"ωB97M-V electronic energy": 229.6, "spin–orbit shift": 0.2, "PBE0-D3(BJ) zero-point energy": -14.1, "heating to 298 K": 3.0}, "PBE0-D3(BJ)_entropy_at_298_K_J_per_mol_K": 211, "ωB97M-V_Gibbs_energy_at_1_bar_kJ_per_mol": {"298 K": 156, "500 K": 114, "700 K": 73}, "D3(BJ)_dispersion's_part_of_PBE0's_value_kJ_per_mol": 35.0}, "the_broken_bond_in_PBE0-D3(BJ)": {"ligand": "tmeda", "binds": "by 2 of its 2 possible donor atoms", "distances_Å": {"Pt–N": [2.204, 2.204]}, "sum_of_those_bonds'_orders": 0.45, "ligand's_intrinsic_charge_e": 0.31, "ligand's_Bader_charge_e": 0.26, "electronic_energy_to_part_the_unrelaxed_fragments_kJ_per_mol": 252, "their_relaxation_afterwards_kJ_per_mol": {"the rest": -21, "the ligand": -16}}, "ceilings_on_the_rate": {"method": "A rough ceiling, as no path was searched: the equilibrium constant, times the rate at which the two products would rejoin if every collision of hard spheres 5 Å across did so, and at most kT/h. A barrier to rejoining, a change of spin or the need to line up makes the real rate lower, perhaps by powers of ten. It's the forward rate alone, in the high-pressure limit, so a small molecule at a reactor's pressure can be far slower, and a surface far faster. The rates aren't checked against measurements, and an error of 10 kJ/mol changes one 8-fold at 300 °C. The methods share their entropies, whose error can be tenfold too, and isn't in the spread.", "200 °C": {"log10_of_the_rate_per_s": {"ωB97M-V": -3.5, "PBE0-D3(BJ)": -1.9, "r²SCAN-D4": -1.7, "ωB97M(2)": -5.9, "CCSD(T)": -4.4}, "spread_across_methods_in_powers_of_ten": 4.2, "in_ωB97M-V": {"set_by": "the products' parting", "ΔH_kJ_per_mol": 217, "log10_of_the_prefactor_of_exp(−ΔH/RT)_per_s": 20.4}}, "300 °C": {"log10_of_the_rate_per_s": {"ωB97M-V": 0.6, "PBE0-D3(BJ)": 1.9, "r²SCAN-D4": 2.1, "ωB97M(2)": -1.4, "CCSD(T)": -0.1}, "spread_across_methods_in_powers_of_ten": 3.5, "in_ωB97M-V": {"set_by": "the products' parting", "ΔH_kJ_per_mol": 215, "log10_of_the_prefactor_of_exp(−ΔH/RT)_per_s": 20.2}}, "400 °C": {"log10_of_the_rate_per_s": {"ωB97M-V": 3.5, "PBE0-D3(BJ)": 4.6, "r²SCAN-D4": 4.7, "ωB97M(2)": 1.8, "CCSD(T)": 2.8}, "spread_across_methods_in_powers_of_ten": 3.0, "in_ωB97M-V": {"set_by": "the products' parting", "ΔH_kJ_per_mol": 214, "log10_of_the_prefactor_of_exp(−ΔH/RT)_per_s": 20.0}}}, "species": [{"species": "PtMe2(tmeda)", "name": "dimethyl(tetramethylethylenediamine)platinum", "formula": "C8H22N2Pt", "spin": "singlet", "spins_tried": ["singlet", "triplet"], "starts_relaxed": {"by the learned potential": 46, "by DFT, until clearly higher": 2}, "in_PBE0-D3(BJ)": {"bonds_to_the_centre": [{"ligand": "Me", "count": 2, "distances_Å": {"Pt–C": 2.019}, "bond_order": 0.76, "relaxed_force_constant_N_per_m": 268, "ligand's_intrinsic_charge_e": -0.35}, {"ligand": "tmeda", "count": 1, "binds": "by 2 of its 2 possible donor atoms", "distances_Å": {"Pt–N": [2.204, 2.204]}, "sum_of_those_bonds'_orders": 0.45, "ligand's_intrinsic_charge_e": 0.31}], "angles_degrees": {"C–Pt–C": [88], "C–Pt–N": [94, 177], "N–Pt–N": [83]}, "centre's_charge_e": {"intrinsic": 0.4, "Bader": 0.29}, "dipole_moment_D": 6.71, "highest_filled_level_eV": -5.24, "orbital_gap_eV": 4.8, "zero_point_energy_kJ_per_mol": 787.2, "entropy_at_298_K_J_per_mol_K": 505, "strongest_harmonic_infrared_bands_[cm⁻¹,km/mol]": [[2976, 218], [2995, 166], [3002, 119], [3013, 160], [3078, 95]], "atoms_Å": "Pt 0.000 0.000 0.000; C -0.515 -0.007 1.952; H -0.535 -1.012 2.383; H -1.519 0.418 2.082; H 0.173 0.590 2.568; C -0.798 -1.849 -0.149; H -1.602 -2.025 0.571; H -0.030 -2.613 0.034; H -1.217 -2.041 -1.147; C 0.041 2.983 0.747; N 0.896 2.013 0.064; C 2.192 1.960 0.739; C 1.049 2.397 -1.345; C 1.525 1.238 -2.189; N 0.598 0.101 -2.119; C -0.577 0.327 -2.960; C 1.278 -1.114 -2.565; H -0.938 2.997 0.271; H 0.482 3.989 0.714; H -0.086 2.681 1.784; H 2.042 1.630 1.764; H 2.674 2.948 0.739; H 2.843 1.239 0.250; H 0.075 2.739 -1.698; H 1.745 3.241 -1.446; H 2.495 0.891 -1.831; H 1.661 1.567 -3.229; H -1.257 -0.514 -2.848; H -0.290 0.426 -4.017; H -1.102 1.224 -2.641; H 0.593 -1.955 -2.489; H 2.131 -1.307 -1.917; H 1.618 -1.016 -3.606"}}, {"species": "PtMe2", "name": "dimethylplatinum", "formula": "C2H6Pt", "spin": "singlet", "spins_tried": ["singlet", "triplet"], "starts_relaxed": {"by the learned potential": 22, "by DFT, until clearly higher": 2}, "in_PBE0-D3(BJ)": {"bonds_to_the_centre": [{"ligand": "Me", "count": 2, "distances_Å": {"Pt–C": 1.958}, "bond_order": 0.99, "relaxed_force_constant_N_per_m": 292, "ligand's_intrinsic_charge_e": -0.13}], "angles_degrees": {"C–Pt–C": [106]}, "centre's_charge_e": {"intrinsic": 0.26, "Bader": 0.08}, "dipole_moment_D": 0.08, "highest_filled_level_eV": -6.39, "orbital_gap_eV": 4.74, "zero_point_energy_kJ_per_mol": 188.0, "entropy_at_298_K_J_per_mol_K": 318, "strongest_harmonic_infrared_bands_[cm⁻¹,km/mol]": [[732, 17], [804, 31], [1242, 39], [2976, 28], [3091, 29]], "atoms_Å": "Pt 0.000 0.000 0.000; C -1.822 0.662 0.277; H -1.915 1.707 -0.022; H -1.979 0.576 1.364; H -2.554 0.044 -0.246; C 0.331 0.108 -1.926; H -0.356 -0.531 -2.484; H 0.277 1.138 -2.283; H 1.359 -0.267 -2.047"}}, {"species": "tmeda", "name": "tetramethylethylenediamine", "formula": "C6H16N2", "smiles": "CN(C)CCN(C)C", "spin": "singlet"}], "run_times": ["search over shapes, conformers and spins, with the learned potential OrbMol-v2, 3 runs (9 to 33 atoms): 41 to 424 s each on 4 vCPUs (AMD EPYC).", "PBE0-D3(BJ) relaxations and vibrations, in the DFT code (33 atoms): 1,156 s on 16 vCPUs (Intel Xeon).", "single points in four functionals, with PBE0's charges and bond orders, in the DFT code (33 atoms): 379 s on 16 vCPUs (AMD EPYC).", "PBE0-D3(BJ) relaxations and vibrations, in the DFT code (9 atoms): 200 s on 4 vCPUs (AMD EPYC).", "single points in four functionals, with PBE0's charges and bond orders, in the DFT code (9 atoms): 239 s on 4 vCPUs (AMD EPYC).", "PBE0-D3(BJ) relaxations and vibrations, in the DFT code (24 atoms): 144 s on 8 vCPUs (AMD EPYC).", "single points in four functionals, with PBE0's charges and bond orders, in the DFT code (24 atoms): 118 s on 8 vCPUs (AMD EPYC).", "PBE0 single points without and with spin–orbit coupling, in the DFT code (33 atoms): 44 s on 16 vCPUs (AMD EPYC).", "CCSD(T) in a triple-zeta basis, and MP2 in a quadruple-zeta one, in the DFT code (33 atoms): 89 s on one H200.", "PBE0 single points without and with spin–orbit coupling, in the DFT code (9 atoms): 12 s on 4 vCPUs (AMD EPYC).", "CCSD(T) in a triple-zeta basis, and MP2 in a quadruple-zeta one, in the DFT code (9 atoms): 32 s on 16 vCPUs (AMD EPYC).", "PBE0 single points without and with spin–orbit coupling, in the DFT code (24 atoms): 15 s on 8 vCPUs (AMD EPYC).", "CCSD(T) in a triple-zeta basis, and MP2 in a quadruple-zeta one, in the DFT code (24 atoms): 295 s on 32 vCPUs (AMD EPYC).", "PBE0-D3(BJ) single points of the two unrelaxed fragments, in the DFT code (9 atoms): 23 s on 8 vCPUs (AMD EPYC)."]}